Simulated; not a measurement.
{"formula": "Ni7Pt5", "space_group": "C2/m", "property": "relaxed structure and formation energy", "method": {"name": "r²SCAN", "program": "dft", "known_error": "On magnetic metals in our tests, it missed measured formation enthalpies by 0.08 eV per atom and volumes by 2% on average. Its competing phases and elements may have used any of our builds. Put on one zero, their energies agreed within 0.13 meV per atom in nine of ten, but about one magnetic run in fifty ended in another state."}, "notes": ["A learned potential took the relaxation's first steps, and DFT finished it. No distortion of lower symmetry was looked for, except any that an order of spins or orbitals brings, so the crystal may be unstable against one.", "The values with spin–orbit coupling rest on a further run, with no atom moved and the spins started along c. All the others leave it out.", "The hull is built from a list of measured and predicted phases of these elements, in the same method. Most of those were relaxed by a learned potential and then loosely by DFT, which in a few left the potential's cell as it was.", "In our tests the cohesive energies of 22 transition metals missed by 0.4 eV per atom on average, and a compound carries its elements' errors in proportion.", "The states at the Fermi level are averaged over about 0.1 eV.", "A label such as Ni1 counts that element's sites, in the structure's order.", "The formation energy is relative to ferromagnetic fcc Ni and fcc Pt.", "r²SCAN can give a metal moments that are too large, or that the real one lacks, and can choose the wrong order."], "structure": {"cell": {"a": 7.458, "b": 7.513, "c": 5.815, "beta": 109.09}, "sites": [["Ni", "2a", 0, 0, 0], ["Ni", "4i", 0.155, 0, 0.6629], ["Ni", "8j", 0.0813, 0.2458, 0.3386], ["Pt", "2b", 0, 0.5, 0], ["Pt", "4e", 0.25, 0.25, 0], ["Pt", "4i", 0.3213, 0, 0.3475]], "relaxed_in": "r²SCAN", "before_relaxation": {"source": "a calculated one from the Alexandria database", "space_group": "C2/m", "cell": {"a": 7.523, "b": 7.611, "c": 5.822, "beta": 108.99}, "sites": [["Ni", "2a", 0, 0, 0], ["Ni", "4i", 0.1554, 0, 0.6642], ["Ni", "8j", 0.0819, 0.2456, 0.3394], ["Pt", "2b", 0, 0.5, 0], ["Pt", "4e", 0.25, 0.25, 0], ["Pt", "4i", 0.3228, 0, 0.3468]]}}, "values": {"formation_energy_eV_per_atom": -0.08, "energy_above_hull_meV_per_atom": 38, "cohesive_energy_eV_per_atom": 5.16, "band_gap_eV": 0.0, "states_at_fermi_level_per_eV_per_atom": 0.83, "unenhanced_sommerfeld_coefficient_mJ_per_K2_per_mol_of_atoms": 1.95, "density_g_per_cm3": 14.95, "volume_Å3_per_atom": 12.83, "magnetic_order": "ferromagnetic", "kind_of_order_is_decided_in_this_method": true, "net_moment_μB_per_formula_unit": 7.48, "formation_energy_with_spin_orbit_eV_per_atom": -0.075, "band_gap_with_spin_orbit_eV": 0.0, "states_at_fermi_level_with_spin_orbit_per_eV_per_atom": 0.88, "dimensions_of_bonding": 3, "is_polar": false, "nearest_neighbours_Å": {"Ni–Ni": 2.46, "Ni–Pt": 2.53, "Pt–Pt": 2.65}, "neighbours": {"Ni1": "6 Pt (2 at 2.58 and 4 at 2.65 Å) and 6 Ni (2 at 2.58 and 4 at 2.62 Å) [cuboctahedron]", "Ni2": "8 Ni at 2.46 to 2.74 Å and 4 Pt (1 at 2.53, 2 at 2.64 and 1 at 2.68 Å) [cuboctahedron]", "Ni3": "6 Ni at 2.55 to 2.74 Å and 6 Pt at 2.56 to 2.73 Å [cuboctahedron]", "Pt1": "6 Pt (4 at 2.65 and 2 at 2.76 Å) and 6 Ni (4 at 2.67 and 2 at 2.68 Å) [cuboctahedron]", "Pt2": "8 Ni at 2.61 to 2.66 Å and 4 Pt (2 at 2.65 and 2 at 2.68 Å) [cuboctahedron]", "Pt3": "8 Ni at 2.53 to 2.73 Å and 4 Pt (3 at 2.68 and 1 at 2.76 Å) [cuboctahedron]"}, "lowest_mixture_of_other_formulas": [{"formula": "NiPt", "space_group": "P4/mmm", "share_of_atoms": 0.667, "formation_energy_eV_per_atom": -0.132, "structure_is_from": "the Materials Project"}, {"formula": "Ni3Pt", "space_group": "Pm-3m", "share_of_atoms": 0.333, "formation_energy_eV_per_atom": -0.09, "structure_is_from": "the Materials Project"}], "energy_above_that_mixture_meV_per_atom": 38}, "notes_on_the_results": {"notes": ["Another structure of this formula, one from Alexandria in space group P2, lies 14 meV per atom below the crystal. That structure has a formation energy of −0.095 eV per atom and 12.9 Å³ per atom, and is listed with 12 atoms in its primitive cell. On its own mesh of k-points, that structure's gap is zero in r²SCAN."]}, "run_times": {"relaxation_and_ground_state": ["The learned potential PET-OMat, first guess at the structure, which DFT may not use (12 atoms): 10 s on 4 vCPUs (AMD EPYC).", "r²SCAN single point, 2 runs (12 atoms): 22 s (60 k-points, spin-polarised) and 24 s (288 k-points, light settings) on 4 vCPUs (AMD EPYC).", "r²SCAN single point, 24 runs (spin-polarised): from 17 s (12 atoms, 288 k-points, light settings) to 4.5 min (48 atoms, 196 k-points) on 16 vCPUs, summing to 21 min.", "r²SCAN relaxation, 6 runs (spin-polarised): from 28 s (12 atoms, 245 k-points, 5 steps) to 3.2 min (48 atoms, 64 k-points, 5 steps) on 16 vCPUs (AMD EPYC), summing to 8.9 min.", "r²SCAN single point, with its SCF unconverged (48 atoms, 72 k-points, spin-polarised, light settings): 13 min on 16 vCPUs (AMD EPYC).", "r²SCAN single point (48 atoms, 72 k-points, spin-polarised, light settings): 22 min on 32 vCPUs (AMD EPYC).", "r²SCAN single point with band energies, 2 runs (12 atoms, 784 k-points, bands at 199 k-points, spin-polarised): 62 to 69 s each on 16 vCPUs (AMD EPYC).", "r²SCAN single point with density of states (12 atoms, 147 k-points, 1,176-point k-mesh for the density of states, spin-polarised): 30 s on 16 vCPUs (AMD EPYC).", "r²SCAN+SOC single point with density of states (12 atoms, 147 k-points, 1,176-point k-mesh for the density of states): 2.1 min on 16 vCPUs (AMD EPYC).", "Together these used 24 vCPU-hours."]}}